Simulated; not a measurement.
{"formula": "YbIn3", "space_group": "Pm-3m", "property": "pair of antisites", "of": {"defect": "In and Yb on each other's sites", "charge": 0}, "method": {"name": "r²SCAN supercell, relaxed in a fixed cell", "program": "dft", "known_error": "It wasn't checked against measurement; in seven tests a larger cell changed it by up to 0.34 eV, and may change it by more where the two atoms aren't neighbours or leave their sites."}, "notes": ["Two nearby atoms of unlike elements, from among In and Yb, were exchanged in a supercell of 48 atoms that repeats every 11.3 Å, and all atoms were relaxed in the fixed cell.", "The values leave out spin–orbit coupling.", "The remaining notes are on the crystal's structure and ground state.", "r²SCAN binds trivalent Yb too weakly, by about 0.6 eV for each Yb atom beyond its usual error, and divalent YbCl₂ by 0.4, in our tests against measurement. It also puts Yb's filled 4f levels too high, which narrows the gap of a compound of divalent Yb or closes it."], "caution": "The crystal's structure or ground state is in some doubt; see the notes after the results.", "structure": {"cell": {"a": 4.605}, "sites": [["Yb", "1a", 0, 0, 0], ["In", "3c", 0, 0.5, 0.5]], "relaxed_in": "r²SCAN", "starting_structure": "a measured one from the Crystallography Open Database"}, "values": {"energy_to_exchange_two_nearby_atoms_eV": 2.22}, "ground_state": {"method": "r²SCAN", "program": "dft", "energy_above_hull_meV_per_atom": 0, "magnetic_order": "none"}, "notes_on_the_results": {"notes": ["The pair is In–Yb (3.26 Å), whose exchange takes 2.22 eV.", "The mean distance to the atoms that were nearest to each site goes from 3.26 to 3.29 Å with Yb on In's site and from 3.26 to 3.25 Å with In on Yb's site.", "A learned potential (PET-OMat) gave DFT its first guess, and found no other low minimum by pushing the atoms around this pair, leaving aside any in which it goes back.", "The remaining notes are on the crystal's structure and ground state.", "Learned potentials relaxed some other structures of this formula and put them higher, and DFT didn't calculate them, so one may still be lower.", "Spin–orbit coupling takes the ground state's density of states at the Fermi level from 0.40 to 0.54 per eV per atom."]}, "run_times": {"this_property": ["The learned potential PET-OMat, relaxations of a supercell with an antisite pair (48 atoms, 1 defect position): 33 s on 16 vCPUs (AMD EPYC).", "r²SCAN relaxation in a fixed cell, 2 runs (48 atoms, 18 k-points, 4 steps): 13 to 18 min each on 16 vCPUs.", "r²SCAN single point, with its SCF unconverged, 2 runs (48 atoms, 18 k-points, spin-polarised): 29 to 33 min each on 16 vCPUs (AMD EPYC).", "r²SCAN single point, 2 runs (48 atoms, 18 k-points, spin-polarised): 16 to 17 min each on 32 vCPUs (AMD EPYC).", "r²SCAN single point, 2 runs (4 atoms): 14 s (216 k-points) and 84 s (1,500 k-points) on 4 vCPUs (Intel Xeon).", "r²SCAN single point (48 atoms, 5×5×5 k-mesh): 59 min on 16 vCPUs (Intel Xeon).", "Together these used 59 vCPU-hours.", "Its runs, timed or not, include those on the perfect crystal."]}}